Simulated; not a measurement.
{"formula": "RbBiHgCl6", "space_group": "P-31c", "property": "orbital make-up of the electronic states", "method": {"name": "r²SCAN+rVV10, with Löwdin's projections of the states", "program": "our DFT code", "known_error": "In our tests on 61 crystals, our DFT code and VASP agreed within 0.05 eV on a centre and 1 point on a share nine times in ten, but another choice of orbitals often changes a share by 10 to 60% of itself, and typically moves a centre by 0.1 eV, or by 0.3 for an early metal's d and 0.7 for a metal's p."}, "notes": ["Our DFT code projects the states on free atoms' orbitals, made orthogonal by Löwdin's method, and our own script averages over energy, so counts and shares are approximate.", "A shell's centre is the mean energy of the middle 80% of its filled states, over all its element's atoms, and its marks are the means around their 10% and 90% points. Its count includes its share of the bonds, so a formally empty shell has one too.", "Energies are from the valence-band top, and states are counted down to −17 eV. A shell may have gaps between its marks, so its centre is a mean and needn't be a level. Weight in a distant band can pull a mark far out, and the centre too.", "The shares of the highest filled and the lowest empty state are means over any states that are degenerate with them. Those within 0.3 eV can differ, since a flatter band nearby can outweigh that state.", "These states are calculated without spin–orbit coupling, which would split Bi 6p, Hg 5d and Rb 4p."], "caution": "Some of these results are doubtful; see the notes after them.", "structure": {"cell": {"a": 7.027, "c": 13.698}, "sites": [["Rb", "2b", 0, 0, 0], ["Bi", "2c", "1/3", "2/3", 0.25], ["Hg", "2d", "2/3", "1/3", 0.25], ["Cl", "12i", 0.0046, 0.3792, 0.6361]], "relaxed_in": "r²SCAN+rVV10", "starting_structure": "a calculated one from the Alexandria database"}, "values": {"filled_shells": {"Rb 4p": {"electrons_per_atom": 6.0, "centre_eV": -8.57, "lower_mark_eV": -8.6, "upper_mark_eV": -8.5}, "Bi 6s": {"electrons_per_atom": 2.0, "centre_eV": -8.61, "lower_mark_eV": -12.6, "upper_mark_eV": -1.1}, "Bi 6p": {"electrons_per_atom": 1.8, "centre_eV": null, "lower_mark_eV": null, "upper_mark_eV": -2.6}, "Hg 5d": {"electrons_per_atom": 10.0, "centre_eV": -5.02, "lower_mark_eV": -5.3, "upper_mark_eV": -3.2}, "Cl 3p": {"electrons_per_atom": 5.5, "centre_eV": -1.48, "lower_mark_eV": -3.5, "upper_mark_eV": -0.3}}, "shares_within_0.3_eV_of_the_valence_band_top_percent": {"Cl 3p": 85, "Hg 5d": 7, "Bi 6s": 7, "the rest": 1}, "shares_within_0.3_eV_of_the_conduction_band_bottom_percent": {"Cl 3p": 34, "the rest": 66}, "shares_of_the_highest_filled_state_percent": {"Cl 3p": 84, "Bi 6s": 14, "Hg 5d": 1, "the rest": 1}, "shares_of_the_lowest_empty_state_percent": {"Cl 3p": 29, "Bi 6s": 1, "the rest": 70}}, "ground_state": {"method": "r²SCAN+rVV10", "program": "our DFT code", "energy_above_hull_meV_per_atom": 42, "magnetic_order": "none"}, "notes_on_the_results": {"notes": ["Part of Bi 6p lies far down, among the s bands, which pull its lower mark down to −13.9 eV, and can pull its centre too, which comes out at −4.40 eV, so neither is given as a value.", "The highest energy at which Rb 4p holds most of the states is −8.50 eV, and the next band begins 3.15 eV above that.", "The rest of the states lies in shells that aren't named, such as most elements' outer s, or in no orbital, as between the atoms. At the conduction-band bottom it is so large that the named shells are a poor description. Most metals' empty p shells aren't projected on, so their neighbours' counts and shares take in part of that weight.", "The remaining notes are on the crystal's structure and ground state.", "Spin–orbit coupling narrows the gap in r²SCAN+rVV10 little, if at all. In our tests on such compounds of Pb, Bi or Po, that gap was typically 20 to 30% narrower than HSE06's, which may itself be too wide."]}, "run_times": {"this_property": ["Our DFT code, r²SCAN+rVV10 single point with density of states (18 atoms, 48 k-points, 324-point k-mesh for the density of states): 34 s on 16 vCPUs (Intel Xeon)."]}}